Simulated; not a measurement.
{"formula": "RhTi3Te6", "space_group": "R-3", "property": "magnetic ground state among collinear orders", "method": {"name": "r²SCAN", "program": "dft", "known_error": "On metals with no moment on V to Ni or in an f shell in our tests, it told rightly whether a magnet has a net moment or is an antiferromagnet in 4 of 7, gave moments to 7 of 18 that have no magnetic order, and made weak magnets' moments several times too large. Its competing phases and elements may have used any of our builds. Put on one zero, their energies agreed within 0.13 meV per atom in nine of ten, but about one magnetic run in fifty ended in another state."}, "notes": ["The values leave out spin–orbit coupling."], "values": {"magnetic_order": "none", "kind_of_order_is_decided_in_this_method": true, "net_moment_μB_per_formula_unit": 0.0}, "structure": {"cell": {"a": 6.648, "c": 19.169}, "sites": [["Rh", "3a", 0, 0, 0], ["Ti", "3b", 0, 0, 0.5], ["Ti", "6c", 0, 0, 0.1654], ["Te", "18f", 0.0002, 0.3387, 0.9206]], "relaxed_in": "r²SCAN", "starting_structure": "a calculated one from the Open Quantum Materials Database"}, "ground_state": {"method": "r²SCAN", "program": "dft", "energy_above_hull_meV_per_atom": 37}, "notes_on_the_results": {"notes": ["No lower state came from starting with parallel or opposed spins."]}}